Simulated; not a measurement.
{"formula": "CaIr2O6", "space_group": "P-31m", "property": "vacancy", "of": {"defect": "Ca vacancy", "charge": 0}, "method": {"name": "r²SCAN supercell, relaxed in a fixed cell", "program": "dft", "known_error": "In 25 pure metals the vacancy's energy was 0.3 eV from the measured one on average and up to 1.1 eV off, and five vacancies other than O's in compounds with a gap were 0.2 to 1.1 eV too low; no alloy or metallic compound was checked, and of magnetic compounds only two oxides, whose O vacancies were 0.3 and 0.9 eV too high."}, "notes": ["Those differ slightly, which adds to the error of any difference between the runs, and can by itself fail a check.", "It is in an antiferromagnetic supercell of 72 atoms that repeats every 10.3 Å.", "In the compound the chemical potential of Ca is at most its element's, and wherever it is lower, the vacancy costs less by as much.", "Only the neutral defect was calculated, though in a crystal with a gap a charged one may cost less.", "The values leave out spin–orbit coupling.", "The remaining notes are on the crystal's structure and ground state.", "The ground state's two gaps alone don't show whether spin–orbit coupling has inverted the bands.", "With spin–orbit coupling a gap in r²SCAN is usually too narrow, unless the bands are inverted, so it needn't be nearer the real one than the gap without.", "The magnetic orders were compared without spin–orbit coupling, which is strong on Ir, and can change which is lowest.", "r²SCAN can choose the wrong magnetic order, or give one to a crystal that really has none."], "caution": "The crystal's structure or ground state is in some doubt; see the notes after the results.", "values": {"formation_energy_with_its_atom_put_in_its_element_eV": 8.7, "the_same_with_no_atom_moved_eV": 9.22, "element_as": "fcc Ca (space group Fm-3m)", "change_of_net_moment_muB": 2.0}, "structure": {"cell": {"a": 5.214, "c": 4.92}, "sites": [["Ca", "1a", 0, 0, 0], ["Ir", "2d", "1/3", "2/3", 0.5], ["O", "6k", 0.3651, 0, 0.2882]], "relaxed_in": "r²SCAN", "starting_structure": "a calculated one, made by putting other elements into a structure from the Materials Project or the Crystallography Open Database and relaxing it with the learned potential PET-OMat"}, "ground_state": {"method": "r²SCAN", "program": "dft", "energy_above_hull_meV_per_atom": 15, "magnetic_order": "antiferromagnetic", "kind_of_order_is_decided_in_this_method": false}, "notes_on_the_results": {"notes": ["Relaxing moves the nearest atoms: 6 O by 0.09 Å outwards on average.", "The crystal's gap in r²SCAN is 0.47 eV, and the vacancy leaves 2.0 empty states in it, about 0.3 eV above the valence band.", "A learned potential (PET-OMat) gave DFT its first guess, and found no other low minimum by pushing the atoms around this vacancy. Four further starting structures for DFT had a new bond between two of the vacancy's anions. Those gave no clearly lower form. Also relaxed: the same site from a starting structure with bonded anions, 0.15 eV higher (its largest move is O's 0.14 Å).", "The remaining notes are on the crystal's structure and ground state.", "Another structure of this formula, one built by analogy with a form of CaTa₂O₆, in space group Pnma, lies 11 meV per atom below the crystal.", "The magnetic order is undecided, since the states that were compared may fill their orbitals differently.", "In its magnetic order, a distortion strains the crystal by up to 1.4% and shifts atoms by up to 0.02 Å, which is averaged out in the structure that is given.", "Without a U, the gap in r²SCAN of a compound with moments on an open d shell can be several times too narrow.", "By the formula's charges, its Ir has four 5d electrons, and in an octahedron spin–orbit coupling usually leaves such an ion with no moment (J = 0). So the real crystal may well have no moments on Ir, and no order of them. In our tests K₂OsBr₆ and Ba₂YIrO₆ kept their moments even with the coupling, though both are really non-magnetic (Warzanowski et al., doi:10.1103/PhysRevB.108.125120, 2023; and Hammerath et al., arXiv:1707.06027, 2017)."]}, "run_times": {"this_property": ["The learned potential PET-OMat, relaxations of a supercell with a vacancy (71 atoms, 1 defect position): 67 s on 16 vCPUs (Intel Xeon).", "r²SCAN relaxation in a fixed cell, 5 runs (18 k-points, spin-polarised): from 78 s (72 atoms, 5 steps) to 6.7 min (71 atoms, 14 steps) on 16 vCPUs (AMD EPYC), summing to 21 min.", "r²SCAN single point, 8 runs (spin-polarised): from 8 s (18 atoms, 72 k-points) to 2.5 min (71 atoms, 48 k-points) on 16 vCPUs (AMD EPYC), summing to 8.7 min.", "r²SCAN relaxation in a fixed cell, with its SCF unconverged (71 atoms, 18 k-points, spin-polarised): 19 min on 16 vCPUs (AMD EPYC).", "r²SCAN relaxation in a fixed cell (71 atoms, 18 k-points, spin-polarised, 19 steps): 2.4 h on 32 vCPUs (AMD EPYC).", "Together these used 92 vCPU-hours.", "Its runs, timed or not, include those on the perfect crystal, but not any shared ones behind its element's energy."]}}